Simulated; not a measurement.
{"title": "Diffusion of Ti through V₂N, by V vacancies", "series": ["Guests in V₂N, on the V site", "Ti in conducting nitrides, on a metal's site"], "method": "Plane-wave PAW DFT in our DFT code, in a neutral periodic cell of the ideal crystal, of fixed size, at 0 K, with no zero-point energy or spin–orbit coupling. The learned potential PET-MAD-S 1.6 proposed starting structures, and gives none of the values. r²SCAN relaxed them with quicker settings: a 2×2×2 k-mesh, a smearing of 0.2 eV, coarser grids, larger cores for a host's late metals, and plane waves that fade out around 390 eV. r²SCAN's energies are single points at those structures, on a 6×6×6 mesh (interpolated from a coarser one) with that cutoff at 510 eV and a search for lower electronic and magnetic states, and are extrapolated from a smearing of 0.1 eV to none. PBEsol, RPBE and optB86b-vdW gave single points on the coarse mesh, with spin only where r²SCAN has moments and with those structures stretched to each one's own lattice, and take r²SCAN's correction for the mesh. ", "search": "The potential found 30 forms and tried 103 paths between them. r²SCAN then made 18 relaxations, screened the saddles that could matter by single points, and made 13 climbing-image elastic bands, from bent starts. No saddle's vibrations were calculated. The search allows one vacancy, within 5.0 Å of the guest, and at most one host atom on a wrong site, so it leaves out clusters of vacancies. This is diffusion through the perfect lattice, while in a real film grain boundaries are often much faster.", "definitions": "The migration barrier is the highest saddle of the lowest path found on which the guest can travel without end, over the defect's lowest form. The pair has to travel as a whole, so the vacancy must also get round the guest, or leave it and come back. A binding energy is positive where the two attract. The activation energies are the highest saddle over the lone guest on its site, with and without the cost of making the vacancy, and hold at low temperature while few guests are paired. But where a vacancy costs less than the binding energy, most guests on these sites are paired in equilibrium, so the one with equilibrium vacancies counts from the pair, and equals the migration barrier. Clusters aren't allowed for. A guest that prefers another sort of site has to pay that difference too. A removed host atom goes to a reservoir at either of two limits. Each is where the host meets that pure element (body-centred cubic V; N₂ gas) or, if that comes first, where the other element's vacancies cost nothing. Each method has its own limits, which are named as in r²SCAN. These are outer bounds, which ignore antisites, the host's other compounds and any that the guest would form. A relaxation volume is by how much the defect would swell the crystal at a fixed shape (which the bulk modulus also assumes), and directions are on the conventional cell's three axes.", "known_errors": "Against measurements, the main method's activation energies with equilibrium vacancies, taken at a pure element's chemical potential or midway between the two and not at these records' narrower limits, were 51% off on average (2.25 eV, and at worst 101% too high, for Mo in MoSi₂) for 10 cases in TiC, ZrC, NbC, NiAl, MoSi₂, TiSi₂, CoSi₂ and TiN, and 9 were too high. That misses our mark for the values. The other functionals erred alike. The cell's size and the search's limits explain a part. The rest, which wasn't tested, is probably that real samples are off stoichiometry, and diffuse by clusters of defects or along boundaries. So diffusion in a real film may be many decades faster. The barrier wasn't checked apart from the other terms. In tests, a final mesh 1.6 times as dense moved 9 barriers by 0.01 eV on average (0.4% of their size, and 0.03 eV at most), and 21 vacancies' formation energies by 0.03 eV on average (1.4% of their size, and 0.13 eV at most). Cells of twice the size moved 14 barriers by 0.09 eV on average (3.0% of their size, and 0.39 eV at most), and 12 vacancies' formation energies by 0.07 eV on average (2.3% of their size, and 0.29 eV at most). VASP in our DFT code's place moved 7 barriers by 0.01 eV on average (0.3% of their size, and 0.02 eV at most), and 4 vacancies' formation energies by 0.01 eV on average (0.3% of their size, and 0.02 eV at most). The search can miss a lower path or form. Of 53 routes that a test searched again, twice as hard and with other potentials, 4 ended with a saddle or a resting form over 0.1 eV lower, and 2 with one that much higher, by up to 23% of the barrier. Binding energies are less sure in proportion. The denser mesh moved 7 of them by 0.03 eV on average (9% of their size, and 0.06 eV at most), and the larger cells moved 10 by 0.04 eV (10%, and 0.14 eV at most).", "doubts": ["Some of these results are doubtful; see the notes after them."], "host": {"name": "V₂N", "structure": "ε-Fe₂N type, a hexagonal metal with half its octahedral holes filled", "space_group": "P-31m (162)", "r²SCAN lattice constants, Å": [4.876, 4.876, 4.515], "r²SCAN bulk modulus, GPa": 287, "supercell": "108 sites, at least 10.75 Å from their images", "formation energy, eV per atom": {"r²SCAN": -1.1, "PBEsol": -1.12, "RPBE": -0.85, "optB86b-vdW": -1.1}, "r²SCAN mean Bader charges, e": {"V": 0.89, "N": -1.79}, "r²SCAN chemical potentials, in eV from the pure elements'": {"V-rich": {"V": 0.0, "N": -3.29}, "N-rich": {"V": -1.64, "N": 0.0}}}, "values": {"migration barrier, eV": {"r²SCAN": 2.55, "PBEsol": 2.66, "RPBE": 2.46, "optB86b-vdW": 2.54}, "vacancy's formation energy, eV": {"against pure V": {"r²SCAN": 2.77, "PBEsol": 3.0, "RPBE": 2.48, "optB86b-vdW": 2.88}, "V-rich": {"r²SCAN": 2.77, "PBEsol": 3.0, "RPBE": 2.48, "optB86b-vdW": 2.88}, "N-rich": {"r²SCAN": 1.13, "PBEsol": 1.31, "RPBE": 1.21, "optB86b-vdW": 1.23}}, "activation energy with equilibrium vacancies, eV": {"V-rich": {"r²SCAN": 5.31, "PBEsol": 5.65, "RPBE": 4.93, "optB86b-vdW": 5.41}, "N-rich": {"r²SCAN": 3.67, "PBEsol": 3.96, "RPBE": 3.66, "optB86b-vdW": 3.76}}, "binding energy of the lowest pair, eV": {"r²SCAN": 0.01, "PBEsol": 0.01, "RPBE": 0.01, "optB86b-vdW": 0.01}, "activation energy at a fixed concentration of vacancies, eV": {"r²SCAN": 2.54, "PBEsol": 2.65, "RPBE": 2.45, "optB86b-vdW": 2.53}, "r²SCAN binding energy of a pair 4.88 Å apart, partly with the quicker settings, eV": 0.0, "the path's highest hop that moves the guest": {"in which": "the guest moves 2.69 Å", "its top over the lowest pair, eV": {"r²SCAN": 2.43, "PBEsol": 2.45, "RPBE": 2.29, "optB86b-vdW": 2.35}}, "directions": "That barrier is for travel within the (0 0 1) plane or any equivalent. A vacancy that goes further than 5.0 Å from the guest wasn't tried, and might open more directions at that barrier.", "migration barrier in all three dimensions (an upper bound), eV": {"r²SCAN": 2.59, "PBEsol": 2.66, "RPBE": 2.53, "optB86b-vdW": 2.54}, "agreement": "r²SCAN, PBEsol, RPBE and optB86b-vdW put the migration barrier from 2.46 to 2.66 eV, a spread of 8% of r²SCAN's value."}, "rates": {"about": "Each is log₁₀ of a rate in s⁻¹, as ν exp(−E/kT) with that functional's energy. ν is 5.7 THz, the frequency in a sine-shaped well of the limiting hop's r²SCAN height, length and mass. That leaves out the entropy and the number of equivalent hops, which can add two or more decades, and an error of 0.1 eV is 0.75 decades at 400 °C.", "one pair's passages over the highest saddle": {"100 °C": {"r²SCAN": -21.7, "PBEsol": -23.2, "RPBE": -20.5, "optB86b-vdW": -21.5}, "400 °C": {"r²SCAN": -6.3, "PBEsol": -7.2, "RPBE": -5.7, "optB86b-vdW": -6.3}, "800 °C": {"r²SCAN": 0.8, "PBEsol": 0.3, "RPBE": 1.2, "optB86b-vdW": 0.8}}}, "the lowest form, in r²SCAN": {"form": "The guest is on a site of V, 0.06 Å from its centre. Empty site: V (2.8 Å from the guest).", "guest's nearest atoms' distances, Å": {"N": [1.98, 2.03, 2.03]}, "guest's Bader charge, e": 1.35, "guest's Bader volume, Å³": 9.9, "guest's moment, μB": 0.0, "relaxation volume, Å³": -0.4, "atoms around the guest (x y z from it, Å)": "N -0.80 -1.39 -1.17; N 1.67 0.06 -1.14; N -0.85 1.46 1.13; V -0.01 -2.75 0.01; V 0.83 -1.35 2.25; V -1.63 0.02 -2.25; V 0.86 -1.32 -2.30; V 0.84 1.47 2.23; V 2.49 -1.33 0.03; V -1.58 0.12 2.37; V 0.86 1.47 -2.30; V 2.45 1.49 0.00; V 0.02 2.89 0.04; V -2.50 1.46 0.00; N 1.65 -2.76 1.13; N -3.24 0.07 -1.14; N 1.64 2.88 -1.13"}, "the highest saddle, in r²SCAN": {"on a hop in which": "an atom of V moves 2.73 Å", "that atom's nearest atoms' distances, Å": {"N": [1.9, 2.08, 2.38], "V": [2.31, 2.42]}, "guest's nearest atoms' distances, Å": {"N": [2.01, 2.03, 2.05]}, "guest's Bader charge, e": 1.34, "guest's Bader volume, Å³": 9.9, "guest's moment, μB": 0.01, "relaxation volume, Å³": 2.3, "atoms around the guest (x y z from it, Å)": "N -0.84 -1.44 -1.13; N 1.66 0.05 -1.17; N -0.80 1.53 1.10; V 0.83 -1.35 2.21; V -1.60 0.12 2.24; V -2.49 -1.20 -0.01; V 0.78 -1.30 -2.32; V 0.85 1.51 2.20; V 2.50 -1.31 0.01; V -1.64 0.06 -2.32; V 2.45 1.50 -0.04; V 0.86 1.49 -2.32; V -2.45 1.55 0.00; V 0.04 2.94 -0.03; N 1.67 -2.70 1.09; N -3.25 0.14 -1.20"}, "path": {"about": "Energies here are r²SCAN's with the quicker settings, over form A, which is the lowest with the final ones. These hops can be repeated without end, and each round advances the guest by 2.44 Å along [1 0 0] on average.", "forms": {"A": {"energy, eV": 0.0, "form": "The guest is on a site of V, 0.06 Å from its centre. Empty site: V (2.8 Å from the guest)."}, "B": {"energy, eV": 0.01, "form": "The guest is on a site of V, 0.06 Å from its centre. Empty site: V (2.7 Å from the guest)."}, "C": {"energy, eV": 0.07, "form": "The guest is on a site of V, 0.04 Å from its centre. Empty site: V (2.8 Å from the guest)."}, "D": {"energy, eV": 0.02, "form": "The guest is on a site of V, 0.02 Å from its centre. Empty site: V (4.9 Å from the guest)."}, "E": {"energy, eV": 0.07, "form": "The guest is on a site of V, 0.01 Å from its centre. Empty site: V (3.9 Å from the guest)."}}, "hops": [{"from": "A", "to": "B", "in which": "the guest moves 2.69 Å", "top, eV": 2.42}, {"from": "B", "to": "C", "in which": "an atom of V moves 2.71 Å", "top, eV": 2.49}, {"from": "C", "to": "B", "in which": "an atom of V moves 2.71 Å", "top, eV": 2.49}, {"from": "B", "to": "D", "in which": "an atom of V moves 2.73 Å", "top, eV": 2.55}, {"from": "D", "to": "E", "in which": "an atom of V moves 2.64 Å", "top, eV": 2.25}, {"from": "E", "to": "A", "in which": "an atom of V moves 2.64 Å", "top, eV": 2.25}]}, "notes_on_the_results": {"doubts": ["The search stopped with hops still untried that might give a lower path."]}, "run_times": ["r²SCAN relaxation of the perfect supercell, in our DFT code (108 atoms): 55 s on 16 vCPUs (AMD EPYC).", "r²SCAN single points at the full cutoff, on the fine mesh with a search for lower electronic states, and on the coarse mesh, in our DFT code, 13 runs (107 to 108 atoms): 657 to 2,587 s each on 16 vCPUs (AMD EPYC, Intel Xeon).", "single points in PBEsol, RPBE, optB86b-vdW, in our DFT code, 4 runs (107 to 108 atoms): 103 to 10,878 s each on 8 vCPUs (AMD EPYC, AMD EPYC 9755, Intel Xeon).", "relaxations of a reference crystal or molecule in each functional, in our DFT code, 8 runs (1 to 9 atoms): 7 to 49 s each on 8 vCPUs (AMD EPYC).", "a search for forms and paths with the learned potential PET-MAD-S 1.6, which only proposes structures (107 atoms): 958 s on 8 vCPUs (AMD EPYC).", "a stretch of the search for the lowest path, which is many r²SCAN relaxations and elastic bands, in our DFT code, 7 runs (107 atoms): 1,408 to 4,237 s each on 16 vCPUs (AMD EPYC, Intel Xeon).", "single points in HSE06, in our DFT code (107 atoms): 723 s on one H100.", "a search for single sites' forms with the learned potential PET-MAD-S 1.6, which only proposes structures, 2 runs (107 to 108 atoms): 91 to 533 s each on 4 vCPUs (AMD EPYC).", "r²SCAN relaxations of one site, in our DFT code, 2 runs (107 to 108 atoms): 182 to 436 s each on 8 vCPUs (AMD EPYC)."]}